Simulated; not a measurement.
{"formula": "K2CeSnSe4", "space_group": "P2/m", "property": "relaxed structure and formation energy", "method": {"name": "r²SCAN+rVV10", "program": "dft", "known_error": "On compounds with a large volume per atom in our tests, it missed measured formation enthalpies by 0.06 eV per atom and volumes by 1.7% on average. Its competing phases and elements may have used any of our builds. Put on one zero, their energies agreed within 0.13 meV per atom in nine of ten, but about one magnetic run in fifty ended in another state."}, "notes": ["A learned potential took the relaxation's first steps, and DFT finished it. No distortion of lower symmetry was looked for, except any that an order of spins or orbitals brings, so the crystal may be unstable against one.", "The values with spin–orbit coupling rest on a further run, with no atom moved and the spins started along c. All the others leave it out.", "The hull is built from a list of measured and predicted phases of these elements, in the same method. Most of those were relaxed by a learned potential and then loosely by DFT, which in a few left the potential's cell as it was.", "A label such as K1 counts that element's sites, in the structure's order.", "The formation energy is relative to bcc K, fcc Ce, grey Sn and trigonal Se.", "Our list of phases has no other structure of this formula, so none was compared.", "r²SCAN leaves the 4f electron of trivalent Ce at the Fermi level, which can make an insulator a metal. A partly filled 4f shell has several states in r²SCAN, and a calculation can end in one that is up to 0.1 eV per atom above the lowest.", "Its gap is called direct or indirect in the zone of the magnetic cell, which is twice as large as the crystal's primitive cell and folds its bands.", "Its two gaps alone don't show whether spin–orbit coupling has inverted the bands.", "With spin–orbit coupling a gap in r²SCAN+rVV10 is usually too narrow, unless the bands are inverted, so it needn't be nearer the real one than the gap without.", "r²SCAN+rVV10 can choose the wrong magnetic order, or give one to a crystal that really has none."], "caution": "Some of these results are doubtful; see the notes after them.", "structure": {"cell": {"a": 7.504, "b": 4.285, "c": 7.819, "beta": 107.88}, "sites": [["K", "1a", 0, 0, 0], ["K", "1e", 0.5, 0.5, 0], ["Ce", "1f", 0, 0.5, 0.5], ["Sn", "1g", 0.5, 0, 0.5], ["Se", "2m", 0.2286, 0, 0.7075], ["Se", "2n", 0.2499, 0.5, 0.2918]], "relaxed_in": "r²SCAN+rVV10", "before_relaxation": {"source": "a calculated one from the Alexandria database", "space_group": "P2/m", "cell": {"a": 7.583, "b": 4.341, "c": 7.955, "beta": 107.78}, "sites": [["K", "1a", 0, 0, 0], ["K", "1e", 0.5, 0.5, 0], ["Ce", "1f", 0, 0.5, 0.5], ["Sn", "1g", 0.5, 0, 0.5], ["Se", "2m", 0.2256, 0, 0.7044], ["Se", "2n", 0.2487, 0.5, 0.2944]]}}, "values": {"formation_energy_eV_per_atom": -1.425, "energy_above_hull_meV_per_atom": 43, "cohesive_energy_eV_per_atom": 3.98, "band_gap_eV": 0.26, "gap_is_direct": true, "least_direct_gap_eV": 0.26, "density_g_per_cm3": 4.53, "volume_Å3_per_atom": 29.91, "magnetic_order": "antiferromagnetic", "kind_of_order_is_decided_in_this_method": false, "net_moment_μB_per_formula_unit": 0.0, "formation_energy_with_spin_orbit_eV_per_atom": -1.425, "band_gap_with_spin_orbit_eV": 0.11, "dimensions_of_bonding": 3, "is_polar": false, "nearest_neighbours_Å": {"Ce–Se": 2.84, "Sn–Se": 2.97, "K–Se": 3.25}, "neighbours": {"K1": "6 Se (2 at 3.25 and 4 at 3.27 Å) [KSe₆ octahedron, angles 80 to 100°]", "K2": "6 Se (4 at 3.33 and 2 at 3.37 Å) [KSe₆ octahedron, angles 80 to 100°]", "Ce": "6 Se (2 at 2.84 and 4 at 2.91 Å) [CeSe₆ octahedron, angles 85 to 95°]", "Sn": "6 Se (2 at 2.97 and 4 at 2.98 Å) [SnSe₆ octahedron, angles 83 to 97°]", "Se1": "2 Ce at 2.91 Å, 1 Sn at 2.97 Å and 3 K (1 at 3.25 and 2 at 3.33 Å)", "Se2": "1 Ce at 2.84 Å, 2 Sn at 2.98 Å and 3 K (2 at 3.27 and 1 at 3.37 Å)"}, "lowest_mixture_of_other_formulas": [{"formula": "KCeSe2", "space_group": "R-3m", "share_of_atoms": 0.5, "formation_energy_eV_per_atom": -2.028, "structure_is_by_analogy": true}, {"formula": "K2SnSe3", "space_group": "Cmce", "share_of_atoms": 0.375, "formation_energy_eV_per_atom": -1.053, "structure_is_by_analogy": true}, {"formula": "SnSe", "space_group": "Pnma", "share_of_atoms": 0.125, "formation_energy_eV_per_atom": -0.478, "structure_is_from": "the Materials Project"}], "energy_above_that_mixture_meV_per_atom": 43}, "notes_on_the_results": {"notes": ["Through its 6 Se, Ce shares edges with 2 Ce and 4 Sn. Through its 6 Se, Sn shares edges with 4 Ce and 2 Sn. That count leaves out K.", "The magnetic order is undecided, since the lowest states are too close to rank with confidence.", "In r²SCAN+rVV10, a gap as narrow as this crystal's is often half the real one, or less.", "The moments vanish in a run with spin–orbit coupling, so the magnetic order that is given may exist only without it.", "Its Ce comes out tetravalent, with no moment, which is doubtful in a compound without N, O, F or Cl: in our tests Ce was trivalent in all 30 such compounds that had a gap and a measured structure, though most of their formulas ask for that. So the real crystal, if it exists, may have moments on Ce, and then a narrower gap or none, whatever the method's usual error."]}, "run_times": {"relaxation_and_ground_state": ["The learned potential PET-MAD, first guess at the structure, which DFT may not use (8 atoms): 11 s on 4 vCPUs (AMD EPYC).", "r²SCAN+rVV10 single point, 12 runs (8 atoms): from 8 s (60 k-points, light settings) to 40 s (192 k-points) on 4 vCPUs (Intel Xeon), summing to 4.0 min.", "r²SCAN+rVV10 single point, 11 runs (spin-polarised): from 8 s (16 atoms, 30 k-points, light settings) to 20 s (32 atoms, 15 k-points, light settings) on 16 vCPUs (Intel Xeon), summing to 2.7 min.", "r²SCAN+rVV10 relaxation (8 atoms, 80 k-points, 5 steps): 13 s on 16 vCPUs (Intel Xeon).", "r²SCAN+rVV10 single point with band energies, 4 runs (16 atoms, spin-polarised): from 18 s (30 k-points, bands at 11 k-points) to 2.3 min (84 k-points, bands at 108 k-points) on 16 vCPUs (Intel Xeon), summing to 3.8 min.", "r²SCAN+rVV10+SOC single point with band energies, 3 runs (16 atoms, 30 k-points): from 67 s (with a search for the band edges over many further k-points) to 90 s (bands at 11 k-points) on 16 vCPUs (Intel Xeon), summing to 4.0 min.", "r²SCAN+rVV10+SOC single point with band energies (16 atoms, 30 k-points, bands at 11 k-points): 25 min on 16 vCPUs (Intel Xeon).", "Together these used 9.8 vCPU-hours."]}}